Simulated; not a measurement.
{"guest": "Ta", "face": "W(110)", "about": "Ta in place of W, from the face inwards. That bears on whether it gathers at the face of a growing film of W, or is buried in it.", "method": "Plane-wave PAW DFT in VASP 6.6.1, with its usual datasets at 450 eV. rev-vdW-DF2 made the structures, from the proposals of the learned potential PET-MAD. RPBE, BEEF-vdW and r²SCAN+rVV10 are single points on those, with all lengths scaled to each one's own lattice. The face is an ideal one, in a small cell with no other defect, and energies are electronic unless they say otherwise. The slab is W48, 11.1 Å thick with its lowest 16 atoms held, in a cell of 0.57 nm² by 24.7 Å. Its k-mesh is 3×3 for structures and 5×5 for energies, which are extrapolated from a Gaussian smearing of 0.2 eV, and have a dipole correction. The slab's runs have no spin, and each state was tested for a magnet from one start in rev-vdW-DF2. Against rev-vdW-DF2's, lengths are +0.8% in RPBE, +0.5% in BEEF-vdW, -0.1% in r²SCAN+rVV10. The guest is counted from solid Ta, and the atom that it replaces from solid W.", "search": "One W atom was replaced in each of 3 of its planes. At each site, PET-MAD relaxed 32 starts up to 1.5 Å off the site, and DFT the lowest one or two that stayed within 2.4 Å of it and left the other atoms on theirs. Any structure in which whole planes of the film had slid was set aside, even if lower, since these values are for the unfaulted film. The guest may be lower between the atoms, on top of the face, or where a neighbour has filled the site, none of which is sought here, and nor is any barrier.", "known_errors": ["Our check against measurements, mostly quoted ones, had only lone atoms in pure metals, with no halogen and only two on a lattice site. It added the interstitials' zero-point energies. For the deepest H's energy against the enthalpy of solution in the bulk, in 14 cases (H), rev-vdW-DF2 was off by a mean 0.11 eV (24% of their mean size), and by 21% in the changes between them, which met our mark. The first figure is 42% in RPBE, 52% in BEEF-vdW and 23% in r²SCAN+rVV10. For the face's state against the deepest, beside the enthalpy of segregation, in 15 cases (C, S, Si and H), rev-vdW-DF2 was off by a mean 0.29 eV (23% of their mean size), and by 56% in the changes between them, which missed our mark. The first figure is 25% in RPBE, 25% in BEEF-vdW and 30% in r²SCAN+rVV10. Those on a lattice site were off by 0.70 eV (50%) and 0.75 eV (79%), against measurements that we had marked beforehand as weak.", "In random samples, the differences between a case's states and tops moved by a mean 0.01 eV (1% of their mean size) and at most 0.10 eV, in 174 cases, with two more k-points each way in rev-vdW-DF2. Lone atoms' formation energies then moved by a mean 0.01 eV (1% of their mean size) and at most 0.14 eV, in 171 cases. The Bader charges' grid wasn't tested.", "Our DFT code, a second code with its own datasets, differed on the energies between states and tops by a mean 0.02 eV (1% of their mean size) and at most 0.14 eV, in 122 cases, and in r²SCAN+rVV10 by a mean 0.02 eV (1% of their mean size) and at most 0.15 eV, in 122 cases. It didn't repeat the formation energies.", "On lattice sites, a larger slab moved those differences in rev-vdW-DF2 by a mean 0.11 eV (13% of their mean size) and at most 0.53 eV, in 18 cases, and the formation energies by a mean 0.09 eV (5% of their mean size) and at most 0.59 eV, in 20 cases.", "Between the atoms, a larger slab moved those differences in rev-vdW-DF2 by a mean 0.08 eV (4% of their mean size) and at most 0.37 eV, in 9 cases, and the formation energies by a mean 0.05 eV (4% of their mean size) and at most 0.20 eV, in 9 cases.", "With three times the starts, on the same potential, 1 of 119 states and 1 of 15 tops were new or over 0.05 eV lower."], "sites": [{"site_under_the_outermost_atoms_Å": 0.0, "the_guest_lies": "in the site", "formation_energy_eV": {"rev-vdW-DF2": -0.66, "RPBE": -0.63, "BEEF-vdW": -0.63, "r²SCAN+rVV10": -0.72, "range": "0.09 eV, 14% of their mean size", "signs": "agree"}, "energy_over_that_at_4.4_Å_eV": {"rev-vdW-DF2": -0.17, "RPBE": -0.15, "BEEF-vdW": -0.14, "r²SCAN+rVV10": -0.19, "range": "0.05 eV, 31% of their mean size", "signs": "agree"}, "in_rev-vdW-DF2": {"move_off_the_site_Å": 0.11, "height_over_the_clean_face's_outermost_atoms_Å": 0.11, "nearest_neighbours_Å": {"W": [2.78, 2.78, 2.78, 2.78, 2.78, 2.78, 3.17, 3.17, 3.19, 3.19]}, "bader_charge_e": 0.54, "largest_move_of_a_film_atom_Å": 0.03, "it_and_its_neighbours_Å": "Ta 0.00 0.00 0.11; W 0.00 2.78 -0.01; W -2.62 -0.93 -0.01; W 2.62 0.93 -0.01; W 0.00 -2.78 -0.01; W -1.30 0.92 -2.17; W 1.30 -0.92 -2.17; W -2.58 1.83 -0.01; W 2.58 -1.83 -0.01; W 1.29 1.82 -2.16; W -1.29 -1.82 -2.16"}}, {"site_under_the_outermost_atoms_Å": 2.2, "the_guest_lies": "in the site", "formation_energy_eV": {"rev-vdW-DF2": -0.48, "RPBE": -0.45, "BEEF-vdW": -0.46, "r²SCAN+rVV10": -0.49, "range": "0.04 eV, 9% of their mean size", "signs": "agree"}, "energy_over_that_at_4.4_Å_eV": {"rev-vdW-DF2": 0.02, "RPBE": 0.03, "BEEF-vdW": 0.02, "r²SCAN+rVV10": 0.04, "range": "0.02 eV, of values near zero", "signs": "too near zero to tell"}, "in_rev-vdW-DF2": {"move_off_the_site_Å": 0.0, "height_over_the_clean_face's_outermost_atoms_Å": -2.17, "nearest_neighbours_Å": {"W": [2.72, 2.72, 2.76, 2.76, 2.76, 2.76, 2.77, 2.77, 3.12, 3.12, 3.18, 3.18, 3.18, 3.18]}, "bader_charge_e": 0.7, "largest_move_of_a_film_atom_Å": 0.04, "it_and_its_neighbours_Å": "Ta 0.00 0.00 -2.17; W 1.31 -0.93 0.03; W -1.31 0.93 0.03; W 0.00 2.76 -2.16; W 0.00 -2.76 -2.16; W 2.60 0.92 -2.16; W -2.60 -0.92 -2.16; W 1.30 -0.92 -4.43; W -1.30 0.92 -4.43; W 1.29 1.83 0.01; W -1.29 -1.83 0.01; W 2.60 -1.84 -2.16; W -2.60 1.84 -2.16; W -1.30 -1.83 -4.42; W 1.30 1.84 -4.42"}}, {"site_under_the_outermost_atoms_Å": 4.4, "the_guest_lies": "in the site", "formation_energy_eV": {"rev-vdW-DF2": -0.49, "RPBE": -0.48, "BEEF-vdW": -0.49, "r²SCAN+rVV10": -0.53, "range": "0.05 eV, 10% of their mean size", "signs": "agree"}, "in_rev-vdW-DF2": {"move_off_the_site_Å": 0.0, "height_over_the_clean_face's_outermost_atoms_Å": -4.41, "nearest_neighbours_Å": {"W": [2.76, 2.76, 2.76, 2.76, 2.76, 2.76, 2.77, 2.77, 3.17, 3.17, 3.18, 3.18, 3.18, 3.18]}, "bader_charge_e": 0.69, "largest_move_of_a_film_atom_Å": 0.02, "it_and_its_neighbours_Å": "Ta 0.00 0.00 -4.41; W 1.30 -0.92 -6.67; W -1.30 0.92 -6.67; W 0.00 2.76 -4.41; W 2.60 0.92 -4.41; W -2.60 -0.92 -4.41; W 0.00 -2.76 -4.41; W -1.30 0.92 -2.15; W 1.30 -0.92 -2.15; W -1.30 -1.83 -6.66; W 1.30 1.83 -6.66; W -2.59 1.83 -4.41; W 2.59 -1.83 -4.41; W -1.30 -1.83 -2.16; W 1.30 1.83 -2.16"}}], "run_times": ["rev-vdW-DF2 single points on a crystal at several volumes in VASP, 2 runs (1 atoms): 398 to 403 s each on 16 vCPUs (AMD EPYC).", "RPBE single points on a crystal at several volumes in VASP, 2 runs (1 atoms): 21 to 25 s each on 16 vCPUs (AMD EPYC).", "BEEF-vdW single points on a crystal at several volumes in VASP, 2 runs (1 atoms): 228 to 386 s each on 16 vCPUs (AMD EPYC, Intel Xeon).", "r²SCAN+rVV10 single points on a crystal at several volumes in VASP, 2 runs (1 atoms): 94 to 97 s each on 16 vCPUs (AMD EPYC).", "a search with the learned potential PET-MAD, 4 runs (48 atoms): 27 to 50 s each on 16 vCPUs (AMD EPYC).", "rev-vdW-DF2 relaxation of a slab in VASP, with the learned potential PET-MAD choosing the steps, 5 runs (48 atoms): 582 to 1,242 s each on 16 vCPUs (AMD EPYC).", "rev-vdW-DF2 single point on a slab in VASP, with Bader's charges by critic2, 4 runs (48 atoms): 610 to 866 s each on 16 vCPUs (AMD EPYC, Intel Xeon).", "RPBE, BEEF-vdW and r²SCAN+rVV10 single points on a slab in VASP, 4 runs (48 atoms): 2,260 to 4,454 s each on 16 vCPUs (AMD EPYC, Intel Xeon).", "rev-vdW-DF2 test for spin in VASP, 4 runs (48 atoms): 1,117 to 2,566 s each on 16 vCPUs (AMD EPYC, Intel Xeon)."]}